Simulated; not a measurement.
{"formula": "CaZrV2O8", "space_group": "I-4m2", "property": "electronic permittivity and Born charges", "method": {"name": "HSE06 perturbation theory, with the ions held, on the structure from r²SCAN", "program": "dft", "known_error": "In our tests of HSE06 on 19 crystals without moments, the electronic permittivity was typically 2% from the measured one, and at worst 35% too low."}, "notes": ["The indices and the reflectance, at normal incidence, hold well below the gap and above the vibrations, and the polarisability is by Clausius and Mossotti's relation. A single permittivity is a mean over directions, and the single index and the reflectance follow from the mean electronic permittivity. The principal indices are listed lowest first, and the birefringence is their spread.", "Tensors have x along a and y in the plane of a and b, and a Born tensor is that of the atom at its site's listed position, with a row for each direction of the field. An element's sites are numbered in the structure's order.", "The structure's stability wasn't tested in HSE06.", "The remaining notes are on the crystal's structure and ground state.", "In our tests on thirteen oxides of pentavalent V, the gap in r²SCAN was from 13% narrower than the measured one to 30% wider, and more often wider."], "structure": {"cell": {"a": 7.011, "c": 6.143}, "sites": [["Ca", "2a", 0, 0, 0], ["Zr", "2c", 0, 0.5, 0.25], ["V", "2b", 0, 0, 0.5], ["V", "2d", 0, 0.5, 0.75], ["O", "8i", 0.1964, 0, 0.6649], ["O", "8i", 0.3219, 0, 0.0612]], "relaxed_in": "r²SCAN", "starting_structure": "a calculated one from the Materials Project"}, "values": {"electronic_permittivity": 4.13, "refractive_index": 2.03, "principal_refractive_indices": [1.959, 1.959, 2.168], "birefringence": 0.209, "reflectance_below_the_gap": 0.116, "electronic_polarisability_Å3_per_formula_unit": 18.4, "electronic_permittivity_tensor": [[3.84, 0, 0], [0, 3.84, 0], [0, 0, 4.7]], "born_charges_e": [{"site": "Ca", "mean": 2.67, "tensor": [[2.64, 0, 0], [0, 2.64, 0], [0, 0, 2.74]]}, {"site": "Zr", "mean": 6.23, "tensor": [[5.76, 0, 0], [0, 5.76, 0], [0, 0, 7.16]]}, {"site": "V1", "mean": 4.45, "tensor": [[4.52, 0, 0], [0, 4.52, 0], [0, 0, 4.3]]}, {"site": "V2", "mean": 3.99, "tensor": [[2.94, 0, 0], [0, 2.94, 0], [0, 0, 6.09]]}, {"site": "O1", "mean": -2.3, "tensor": [[-4.01, 0, -1.66], [0, -0.81, 0], [-1.46, 0, -2.07]]}, {"site": "O2", "mean": -2.04, "tensor": [[-2.23, 0, -0.84], [0, -0.89, 0], [-1.0, 0, -3.0]]}]}, "ground_state": {"method": "r²SCAN", "program": "dft", "energy_above_hull_meV_per_atom": 0, "magnetic_order": "none"}, "run_times": {"this_property": ["HSE06 single point (12 atoms, 3×3×3 k-mesh): 8 s on 16 vCPUs (AMD EPYC).", "HSE06 DFPT permittivity and Born charges with their ground state (12 atoms, 3×3×3 k-mesh, further k-points of its own for the field's response): 30 s on 16 vCPUs (AMD EPYC).", "Together these used 10 vCPU-minutes."]}}